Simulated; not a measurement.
{"formula": "Cs2LiMoCl6", "space_group": "R-3m", "property": "orbital make-up of the electronic states", "method": {"name": "r²SCAN+U+rVV10 (U = 2.7 eV on Mo), with Löwdin's projections of the states", "program": "our DFT code", "known_error": "In our tests on eleven compounds of Cr to Ni, VASP's U, which acts on other orbitals than our DFT code's, gave the d states 1 to 9 points more of the valence edge, in one made the lowest empty state another band's, and moved the d states' centre up by up to 0.4 eV and the anion's p down by up to 0.6 in the five where those were compared, while another choice of orbitals often changes a share by 10 to 60% of itself."}, "notes": ["Our DFT code projects the states on free atoms' orbitals, made orthogonal by Löwdin's method, and our own script averages over energy, so counts and shares are approximate.", "A shell's centre is the mean energy of the middle 80% of its filled states, over all its element's atoms, and its marks are the means around their 10% and 90% points. Its count includes its share of the bonds, so a formally empty shell has one too.", "Energies are from the valence-band top, and states are counted down to −17 eV. A shell may have gaps between its marks, so its centre is a mean and needn't be a level. Weight in a distant band can pull a mark far out, and the centre too.", "The U lowers the filled states of the shell that it acts on and raises the empty ones, so these figures depend on its size.", "The shares of the highest filled and the lowest empty state are means over any states that are degenerate with them. Those within 0.3 eV can differ, since a flatter band nearby can outweigh that state.", "The rest of the states lies in shells that aren't named, such as most elements' outer s, or in no orbital, as between the atoms. Most metals' empty p shells aren't projected on, so their neighbours' counts and shares take in part of that weight.", "The empty d shell of Cs isn't projected on, so the other atoms' shares take in part of that weight.", "These states are calculated without spin–orbit coupling, which would split Cs 5p.", "The remaining notes are on the crystal's structure and ground state.", "r²SCAN+U+rVV10 can choose the wrong magnetic order, or give one to a crystal that really has none."], "caution": "The crystal's structure or ground state is in some doubt; see the notes after the results.", "structure": {"cell": {"a": 7.203, "c": 35.602}, "sites": [["Cs", "6c", 0, 0, 0.1258], ["Cs", "6c", 0, 0, 0.2902], ["Li", "6c", 0, 0, 0.4121], ["Mo", "3a", 0, 0, 0], ["Mo", "3b", 0, 0, 0.5], ["Cl", "18h", 0.1586, 0.8414, 0.4585], ["Cl", "18h", 0.1621, 0.8379, 0.04]], "relaxed_in": "r²SCAN+U+rVV10 (U = 2.7 eV on Mo)", "starting_structure": "a calculated one from the Alexandria database"}, "values": {"filled_shells": {"Cs 5p": {"electrons_per_atom": 6.0, "centre_eV": -6.5, "lower_mark_eV": -6.6, "upper_mark_eV": -6.0}, "Mo 4d": {"electrons_per_atom": 4.5, "centre_eV": -2.52, "lower_mark_eV": null, "upper_mark_eV": -0.1}, "Cl 3p": {"electrons_per_atom": 5.6, "centre_eV": -2.09, "lower_mark_eV": -3.6, "upper_mark_eV": -0.9}}, "shares_within_0.3_eV_of_the_valence_band_top_percent": {"Cl 3p": 52, "Mo 4d": 45, "the rest": 3}, "shares_within_0.3_eV_of_the_conduction_band_bottom_percent": {"Mo 4d": 61, "Cl 3p": 26, "the rest": 13}, "shares_of_the_highest_filled_state_percent": {"Cl 3p": 55, "Mo 4d": 44, "the rest": 2}, "shares_of_the_lowest_empty_state_percent": {"Mo 4d": 61, "Cl 3p": 23, "the rest": 15}}, "ground_state": {"method": "r²SCAN+U+rVV10", "program": "our DFT code", "energy_above_hull_meV_per_atom": 0, "magnetic_order": "antiferromagnetic"}, "notes_on_the_results": {"notes": ["Part of Mo 4d lies far down, among the s bands, which pull its lower mark down to −6.1 eV, so that isn't given as a value.", "The highest energy at which Cs 5p holds most of the states is −6.36 eV, and the next band begins 1.95 eV above that.", "The remaining notes are on the crystal's structure and ground state.", "The spins lie 7.2 Å or more apart and hardly couple, so they would be paramagnetic at all but the lowest temperatures.", "The gap in r²SCAN+U+rVV10 may be too narrow, but a U on Mo or W can also open a gap in a crystal that is really a metal."]}, "run_times": {"this_property": ["Our DFT code, r²SCAN+U+rVV10 single point with density of states (40 atoms, 36 k-points, 200-point k-mesh for the density of states, spin-polarised): 4.4 min on 16 vCPUs (Intel Xeon)."]}}